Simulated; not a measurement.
{"formula": "BaLaAuSeS2", "space_group": "Cmcm", "property": "point defect", "of": {"defect": "K on Ba's site"}, "method": {"name": "HSE06 supercell at one k-point, with the atoms held where r²SCAN+rVV10 left them after a search in PBEsol, and corrected for its size", "program": "VASP 6.6.1, with our DFT code for the band gap and the permittivities, and pydefect 0.10.1 for the correction", "known_error": "Only two deep acceptors' levels were checked, which were 0.06 and 0.13 eV deeper than measured; it binds localised holes less deeply than our study in r²SCAN, by up to 2 eV in the widest gaps."}, "notes": ["Charges from +1 to −1 were calculated, in a supercell of 60 atoms whose images lie 10.9 Å apart. There, at one mean-value k-point, away from Γ, VASP relaxed ten defect structures with PBEsol, and then, with r²SCAN+rVV10, the best at each charge that the defect held. A relaxation stops, often at its first step in the second functional, once it is predicted to gain under 4 meV more in the first or 8 meV in the second, and that gain is counted. One that runs out of steps may have up to 50 meV left. The size correction (after Kumagai and Oba) uses a static permittivity of 12.2 to 19.1 by axis.", "Only the nearest neighbours are listed, so longer bonds may be left out.", "The remaining notes are on the crystal's structure and ground state.", "The gap in r²SCAN+rVV10 is typically 20 to 30% too narrow, by our tests."], "caution": "Some of these results are doubtful; see the notes after them.", "structure": {"cell": {"a": 4.231, "b": 13.939, "c": 10.941}, "sites": [["Ba", "4c", 0, 0.2414, 0.25], ["La", "4a", 0, 0, 0], ["Au", "4c", 0, 0.5334, 0.25], ["Se", "4c", 0, 0.9139, 0.25], ["S", "8f", 0, 0.3636, 0.5637]], "relaxed_in": "r²SCAN+rVV10", "starting_structure": "a calculated one from the Open Quantum Materials Database"}, "values": {"host_band_gap_eV": 2.43, "stable_charges": [0, -1], "further_charges_may_be_stable": true, "transition_levels": [{"charges": "0/-1", "above_valence_band_eV": 0.04, "below_conduction_band_eV": 2.39, "kind": "shallow acceptor"}]}, "ground_state": {"method": "r²SCAN+rVV10", "program": "our DFT code", "energy_above_hull_meV_per_atom": 44, "magnetic_order": "none"}, "notes_on_the_results": {"notes": ["VASP then ran HSE06 on two of the defect's structures and on the perfect cell, with the atoms held. Those are the states that were stable in r²SCAN or might become so, and the hybrid hasn't tested any other charge. The valence-band top is the perfect cell's highest level, moved by r²SCAN's step from its k-point to the true top, and the gap of 2.4 eV is HSE06's by our DFT code. These values leave out spin–orbit coupling, which narrows the ground state's gap by 0.02 eV.", "As the Fermi level rises through the gap, the defect's charge goes from 0 to −1. (0/−1) is shallow: no deeper state of its hole was found, and a hydrogen-like model with a calculated band mass of 0.74 free-electron masses binds it by roughly 0.037 eV. No positive state was found to be stable in the gap (but no starting structure put a second hole into the first one's distortion).", "Counting from the valence-band top, the study from r²SCAN+rVV10's energies, in the same gap, has (0/−1) at 0.13 eV. That study's energy at a charge of 0 isn't plain r²SCAN's, whose self-interaction tends to spread a carrier. The trapped hole's energy is taken from its orbital, as calculated in the same structure without that carrier.", "At a charge of −1, it has 2 Se at 3.21 Å, 6 S at 3.32 to 3.88 Å and 2 Au at 3.54 Å, where Ba had 2 Se at 3.20 Å, 6 S at 3.28 to 3.83 Å and 2 Au at 3.59 Å.", "In HSE06 some of the charge is in a band at a charge of 0, so that state is left out.", "Much of the conduction-band bottom lies on La, whose 4f levels r²SCAN+rVV10 misplaces, so the defect's levels are less sure than usual.", "These further numbers aren't settled. A state at a charge of 0 isn't counted, since some of the charge is in a band. If it is counted, then by HSE06's own states, at 0 and −1, (0/−1) lies 0.02 eV inside the valence band. The energy of so spread a hole depends on the cell. At its one k-point, the perfect crystal's highest filled level lies 0.15 eV below the valence-band top, and the hole gains up to 0.08 eV by exchange with itself.", "A shallow level's depth isn't the hybrid's own, since the model takes its mass and permittivity from the study in r²SCAN. HSE06 often makes so wide a gap too narrow, by a few tenths of an eV or, in the widest, by over 2 eV, so levels may lie further from one edge or both than is given, and one just inside the true gap may be missed."]}, "run_times": {"this_property": ["Our DFT code, r²SCAN single point, 2 runs (12 atoms): 14 s (48 k-points) and 22 s (144 k-points) on 4 vCPUs (AMD EPYC).", "Our DFT code, r²SCAN single point with band energies (12 atoms, 48 k-points, bands at 52 k-points): 9 s on 16 vCPUs (AMD EPYC).", "Our DFT code, r²SCAN single point with band energies, 2 runs (12 atoms, 48 k-points, bands at 8 k-points): 10 to 19 s each on 4 vCPUs (AMD EPYC).", "Our DFT code, HSE06 single point with band energies (12 atoms, 48 k-points, bands at 2 k-points): 3.4 min on 16 vCPUs (AMD EPYC).", "Our DFT code, r²SCAN single point with band energies (12 atoms, 81 k-points, bands at 4 k-points): 12 s on 4 vCPUs (AMD EPYC).", "Our DFT code, r²SCAN DFPT Γ-point phonons, permittivity and Born charges with their ground state (12 atoms, 81 k-points, further k-points of its own for the field's response): 57 s on 16 vCPUs (AMD EPYC).", "pydefect, finite-size charge corrections, 16 runs: 2 to 5 s each on 4 vCPUs, summing to 46 s.", "Its runs, timed or not, include those on the perfect crystal, and the semilocal search for the defect's structures."]}}